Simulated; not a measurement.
{"formula": "TiNiRh2", "space_group": "P4/mmm", "property": "relaxed structure and formation energy", "method": {"name": "r²SCAN", "program": "dft", "known_error": "On magnetic metals in our tests, it missed measured formation enthalpies by 0.08 eV per atom and volumes by 2% on average. Its competing phases and elements may have used any of our builds. Put on one zero, their energies agreed within 0.13 meV per atom in nine of ten, but about one magnetic run in fifty ended in another state."}, "notes": ["A learned potential took the relaxation's first steps, and DFT finished it. No distortion of lower symmetry was looked for, except any that an order of spins or orbitals brings, so the crystal may be unstable against one.", "The hull is built from a list of measured and predicted phases of these elements, in the same method. Most of those were relaxed by a learned potential and then loosely by DFT, which in a few left the potential's cell as it was.", "In our tests the cohesive energies of 22 transition metals missed by 0.4 eV per atom on average, and a compound carries its elements' errors in proportion.", "The states at the Fermi level are averaged over about 0.1 eV.", "The formation energy is relative to ω-Ti (lower in r²SCAN than its usual form), ferromagnetic fcc Ni and fcc Rh."], "caution": "Some of these results are doubtful; see the notes after them.", "structure": {"cell": {"a": 3.824, "c": 3.594}, "sites": [["Ti", "1a", 0, 0, 0], ["Ni", "1c", 0.5, 0.5, 0], ["Rh", "2e", 0, 0.5, 0.5]], "relaxed_in": "r²SCAN", "before_relaxation": {"source": "a calculated one from the Alexandria database", "space_group": "P4/mmm", "cell": {"a": 3.863, "c": 3.633}, "sites": [["Ti", "1a", 0, 0, 0], ["Ni", "1c", 0.5, 0.5, 0], ["Rh", "2e", 0, 0.5, 0.5]]}}, "values": {"formation_energy_eV_per_atom": -0.611, "energy_above_hull_meV_per_atom": 3, "cohesive_energy_eV_per_atom": 5.67, "band_gap_eV": 0.0, "states_at_fermi_level_per_eV_per_atom": 0.79, "unenhanced_sommerfeld_coefficient_mJ_per_K2_per_mol_of_atoms": 1.87, "density_g_per_cm3": 9.87, "volume_Å3_per_atom": 13.14, "magnetic_order": "antiferromagnetic", "kind_of_order_is_decided_in_this_method": false, "net_moment_μB_per_formula_unit": 0.0, "dimensions_of_bonding": 3, "is_polar": false, "nearest_neighbours_Å": {"Ni–Rh": 2.62, "Ti–Rh": 2.62}, "neighbours": {"Ti": "8 Rh at 2.62 Å and 4 Ni at 2.70 Å [cuboctahedron]", "Ni": "8 Rh at 2.62 Å and 4 Ti at 2.70 Å [cuboctahedron]", "Rh": "4 Ti at 2.62 Å, 4 Ni at 2.62 Å and 4 Rh at 2.70 Å [cuboctahedron]"}, "shortest_distances_of_other_pairs_Å": {"Ti–Ti": 3.59, "Ni–Ni": 3.59}, "lowest_mixture_of_other_formulas": [{"formula": "TiRh3", "space_group": "Pm-3m", "share_of_atoms": 0.5, "formation_energy_eV_per_atom": -0.671, "structure_is_from": "the Materials Project"}, {"formula": "TiNi2Rh", "space_group": "P4/mmm", "share_of_atoms": 0.5, "formation_energy_eV_per_atom": -0.556, "structure_is_from": "Alexandria"}], "energy_above_that_mixture_meV_per_atom": 3}, "notes_on_the_results": {"notes": ["Learned potentials relaxed some other structures of this formula and put them higher, and DFT didn't calculate them. The nearest is in space group Fm-3m, and is estimated to lie about 115 meV per atom higher.", "The relaxed crystal is itself among the listed phases, one from Alexandria.", "The magnetic order is undecided, since the lowest states are too close to rank with confidence. Only some starts reach its moments, and DFT often gives such a metal moments that the real one lacks, so this one's may not be real."]}, "run_times": {"relaxation_and_ground_state": ["The learned potential PET-OMat, first guess at the structure, which DFT may not use (4 atoms): 11 s on 4 vCPUs (Intel Xeon).", "r²SCAN single point, 24 runs: from 4 s (4 atoms, 640 k-points, light settings) to 65 s (8 atoms, 1,944 k-points, spin-polarised) on 4 vCPUs, summing to 6.9 min.", "r²SCAN single point (16 atoms, 972 k-points, spin-polarised): 4 s on one H100 GPU.", "r²SCAN relaxation, 5 runs (4 atoms): from 8 s (686 k-points, 5 steps) to 44 s (3,888 k-points, spin-polarised, 4 steps) on 4 vCPUs (AMD EPYC), summing to 2.1 min.", "r²SCAN relaxation, 3 runs: from 6 s (4 atoms, 3,744 k-points, 7 steps) to 30 s (8 atoms, 1,944 k-points, spin-polarised, 4 steps) on 16 vCPUs (AMD EPYC), summing to 49 s.", "r²SCAN single point with band energies (16 atoms, 972 k-points, bands at 123 k-points, spin-polarised): 3.0 min on 4 vCPUs (Intel Xeon 6975P-C).", "Together these used 62 vCPU-minutes and 4 s of an H100."]}}